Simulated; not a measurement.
{"material": "AlN with Gd on 4.17% of the cation sites, stress-free", "series": ["AlN with 2 X on cation sites, in a cell of 48 formula units, stress-free: the element X changes", "Wurtzites with 2 Gd on cation sites, in a cell of 48 formula units, stress-free: the host changes", "AlN with n Gd on cation sites, in a cell of 48 formula units, stress-free: the number n changes"], "method": "Plane-wave PAW DFT in our DFT code, with static nuclei, in a neutral periodic cell of 48 formula units, Al46Gd2N48. Structures were searched with the learned potential PET-MAD, which also proposed the steps, and relaxed on r²SCAN+rVV10's forces at the k-point (¼, ¼, ¼). Values in r²SCAN, PBEsol and LDA are each relaxed again in that functional, on its own lattice, and HSE06's are single points on the r²SCAN+rVV10 structures. Energies, gaps and charges are taken on four k-points that include Γ, after a search for lower electronic states, which also tries spin in the main method, and in the others if the gap is narrow. A gap is between the last filled and the first empty level there, a defect's included. The smooth cutoff is centred at 570 eV, or 510 eV in HSE06. The cell's size and c/a are free, and it keeps its hexagonal shape. The cations are in one fixed quasi-random arrangement. The 4f shell of Gd is held in the core. Coordinations are Hoppe's effective ones, with their weighted bond lengths. The dopants' and vacancies' sites aren't searched again in the reversed state, so it can differ in energy. Uniform reversal is a climbing elastic band on which the columns of atoms along c are held in step. The atoms are otherwise free. A barrier is its top over the starting state. That top wasn't tested for a second unstable direction, so a lower way may lie beside it. The polarisation is half the charge that a reversal moves along c, by Berry phases. Those phases, and the images' and the reversed state's energies, are at (¼, ¼, ¼). The steepest slope is the field along c at which the band's own path would run downhill throughout. Nothing is relaxed in a field, so it only estimates the intrinsic coercive field. Real films switch by nuclei and moving walls, at lower fields. The free path holds no atoms, and its barrier depends on the cell's size. It was searched with PET-MAD, on which its way between the saddles rests. The other methods have only the saddle that is highest in the main one.", "known_errors": ["The checks against measurements give mean differences, for r²SCAN+rVV10 unless another method is named. Our marks were set beforehand. A value's is in brackets, and changes between compositions or stresses have to be within 50% of their size, with 80% going the right way.", "The polarisation, against the remanent one of AlScN, AlBN, AlYN, AlGdN, GaScN and ZnMgO films: 7% off on 15 values (mark 10%); the changes are 37% off; 6 of 6 go the right way. This met our marks.", "The steepest slope of a uniform reversal's energy against its polarisation, in stress-free cells, against alloy films' coercive fields: 4.0 times as large on 9 values (mark 50%). This missed our marks. In clamped AlScN it's 6 times. Films switch by nuclei and moving walls.", "That slope's relative changes, against those of coercive fields: the changes are 39% off; 12 of 14 go the right way. This met our marks.", "Barriers have no measured values. Other dopants weren't checked, nor the effects of vacancies.", "VASP's r²SCAN+rVV10 differs by 1% on 6 barriers (of 228 meV per formula unit on average).", "In undoped crystals, on 24 barriers (of 409 meV per formula unit on average), the differences from the RPA are 3% for r²SCAN+rVV10, 4% for r²SCAN, 8% for PBEsol, 4% for LDA and 2% for HSE06.", "The free path is searched twice, the second time harder, and the lower sound one is kept. ", "Our DFT code warns that the Berry phases' mesh is coarse, but 2×2×4 k-points changed 7 polarisations by 0.2% at most.", "Another quasi-random arrangement of the dopants changed 12 uniform barriers by 4% on average, and 19 meV per formula unit at most."], "starting_state": {"r²SCAN+rVV10": {"a_A": 3.134, "c_A": 5.01, "c_over_a": 1.599, "mean_u": 0.3822, "least_and_most_buckling_of_a_column_A": [0.4, 0.64], "volume_per_cation_site_A3": 21.31, "by_element": {"Al": {"coordination": 4.0, "bond_A": 1.895, "bader_charge_e": 2.5}, "Gd": {"coordination": 4.0, "bond_A": 2.206, "bader_charge_e": 1.86}, "N": {"coordination": 3.9, "bond_A": 1.898, "bader_charge_e": -2.47}}}, "gap_eV": {"r²SCAN+rVV10": 4.53, "HSE06": 5.29}}, "uniform_reversal": {"by the layered hexagonal structure": {"motion": "Each buckled layer flattens, and buckles the other way.", "barrier_meV_per_formula_unit": {"r²SCAN+rVV10": 235.3, "r²SCAN": 244.3, "PBEsol": 197.7, "LDA": 197.4, "HSE06": 231.9}, "polarisation_uC_per_cm2": {"r²SCAN+rVV10": 131.7, "r²SCAN": 131.5, "PBEsol": 130.5, "LDA": 132.6}, "steepest_slope_as_a_field_there_and_back_MV_per_cm": {"r²SCAN+rVV10": [31.1, 31.1], "r²SCAN": [31.8, 31.8], "PBEsol": [26.3, 26.8], "LDA": [27.4, 27.4]}, "reversed_state's_energy_meV_per_formula_unit": {"r²SCAN+rVV10": 0.0, "r²SCAN": 0.0, "PBEsol": 0.0, "LDA": 0.0}, "r²SCAN+rVV10": {"anions'_mean_travel_against_the_cations_A": 1.18, "effective_charge_of_an_anion_over_that_travel_e": -2.97, "images": {"charge_switched_uC_per_cm2": [0.0, 8.3, 21.4, 41.4, 70.0, 107.4, 132.3, 155.6, 193.0, 221.7, 241.8, 255.1, 263.4], "energy_meV_per_formula_unit": [0.0, 17.9, 70.8, 145.9, 212.3, 235.4, 233.8, 235.4, 212.8, 146.8, 71.5, 17.9, 0.0], "largest_force_left_eV_per_A": 0.07}}, "top": {"r²SCAN+rVV10": {"a_A": 3.307, "c_A": 4.257, "c_over_a": 1.287, "mean_u": 0.4798, "least_and_most_buckling_of_a_column_A": [0.06, 0.09], "volume_per_cation_site_A3": 20.16, "by_element": {"Al": {"coordination": 4.4, "bond_A": 1.94, "bader_charge_e": 2.52}, "Gd": {"coordination": 4.9, "bond_A": 2.212, "bader_charge_e": 1.85}, "N": {"coordination": 4.3, "bond_A": 1.944, "bader_charge_e": -2.49}}}, "gap_eV": {"r²SCAN+rVV10": 3.62, "HSE06": 4.33}}}}, "lowest_free_path_found": {"search": "PET-MAD relaxed 10 paths, towards 1 reversed state. The one that was kept, by its r²SCAN+rVV10 top, began as the route by the layered hexagonal structure, taken by single columns. It has 22 high summits in PET-MAD, of which r²SCAN+rVV10 refined 1.", "barrier_meV_per_formula_unit": {"r²SCAN+rVV10": 83.1, "r²SCAN": 79.4, "PBEsol": 81.8, "LDA": 85.1, "HSE06": 79.9}, "r²SCAN+rVV10": {"barrier_eV_per_cell": 3.99, "barrier_over_the_lowest_uniform_one": 0.35, "columns_at_the_top": {"under a fifth of the way": 7, "on their way": 1, "over four fifths of the way": 16}}, "top": {"r²SCAN+rVV10": {"a_A": 3.142, "c_A": 5.084, "c_over_a": 1.618, "mean_u": 0.5462, "least_and_most_buckling_of_a_column_A": [-0.67, 0.67], "volume_per_cation_site_A3": 21.74, "by_element": {"Al": {"coordination": 3.9, "bond_A": 1.889, "bader_charge_e": 2.5}, "Gd": {"coordination": 4.0, "bond_A": 2.219, "bader_charge_e": 1.88}, "N": {"coordination": 3.8, "bond_A": 1.892, "bader_charge_e": -2.47}}}, "gap_eV": {"r²SCAN+rVV10": 4.08, "HSE06": 4.8}}}, "changes": {"from": "AlN, stress-free", "the barrier to uniform reversal by the layered hexagonal structure, in meV per formula unit": {"r²SCAN+rVV10": 9.1, "r²SCAN": 9.5, "PBEsol": 3.2, "LDA": 3.3, "HSE06": 8.3, "methods_agree_on_the_sign": "yes"}, "the barrier on the lowest free path found, in meV per formula unit": {"r²SCAN+rVV10": -11.9, "r²SCAN": -12.0, "PBEsol": -10.7, "LDA": -10.9, "HSE06": -12.1, "methods_agree_on_the_sign": "yes"}, "the polarisation that reverses by the layered hexagonal structure, in μC/cm²": {"r²SCAN+rVV10": -3.3, "r²SCAN": -3.2, "PBEsol": -3.3, "LDA": -3.4, "methods_agree_on_the_sign": "yes"}}, "r²SCAN+rVV10_structure_at_the_top_by_the_layered_hexagonal_structure": {"cell_A": [[9.921, 0.0, 0.0], [0.0, 11.456, 0.0], [0.0, 0.0, 8.515]], "fractional_positions": {"Al": "0.9992 0.0027 0.9744; 0.1637 0.2541 0.9747; 0.0026 0.1674 0.2258; 0.1651 0.4195 0.2244; 0.9973 0.0003 0.4768; 0.1643 0.2579 0.4763; 0.0014 0.1674 0.7252; 0.1660 0.4192 0.7269; 0.9984 0.4994 0.9746; 0.1657 0.7454 0.9743; 0.0030 0.6660 0.2256; 0.1602 0.9121 0.2149; 0.9975 0.4991 0.4767; 0.1621 0.7449 0.4771; 0.0005 0.6644 0.7260; 0.1616 0.9132 0.7359; 0.3314 0.0019 0.9753; 0.5014 0.2510 0.9748; 0.3308 0.1738 0.2162; 0.4989 0.4119 0.2252; 0.5018 0.2544 0.4764; 0.3318 0.1733 0.7348; 0.4978 0.4157 0.7262; 0.3334 0.4997 0.9758; 0.4950 0.7497 0.9653; 0.3290 0.6666 0.2262; 0.5009 0.9184 0.2142; 0.3334 0.4995 0.4753; 0.5001 0.7477 0.4873; 0.3308 0.6647 0.7251; 0.5040 0.9173 0.7362; 0.6693 0.0019 0.9747; 0.8347 0.2476 0.9757; 0.6665 0.1667 0.2244; 0.8357 0.4093 0.2254; 0.6708 0.9998 0.4762; 0.8339 0.2469 0.4755; 0.6667 0.1671 0.7264; 0.8363 0.4120 0.7260; 0.6682 0.4925 0.9658; 0.8395 0.7540 0.9667; 0.8379 0.9226 0.2248; 0.6692 0.4937 0.4865; 0.8389 0.7541 0.4855; 0.6692 0.6651 0.7272; 0.8344 0.9203 0.7265", "Gd": "0.3316 0.0012 0.4737; 0.6684 0.6653 0.2244", "N": "0.0010 0.0047 0.2123; 0.1636 0.2545 0.2124; 0.0031 0.1667 0.4674; 0.1640 0.4216 0.4641; 0.0016 0.0016 0.7182; 0.1652 0.2539 0.7180; 0.0010 0.1679 0.9632; 0.1662 0.4198 0.9667; 0.9966 0.5001 0.2149; 0.1661 0.7454 0.2130; 0.9976 0.6630 0.4688; 0.1440 0.9037 0.4602; 0.9991 0.4987 0.7161; 0.1656 0.7484 0.7175; 0.9999 0.6641 0.9620; 0.1625 0.9129 0.9697; 0.3304 0.0036 0.1988; 0.5002 0.2483 0.2126; 0.3319 0.1913 0.4623; 0.5016 0.4187 0.4682; 0.3310 0.0013 0.7367; 0.5008 0.2497 0.7178; 0.3315 0.1724 0.9672; 0.4973 0.4162 0.9626; 0.3348 0.4999 0.2174; 0.4784 0.7588 0.2082; 0.3328 0.6668 0.4698; 0.5215 0.9058 0.4627; 0.3326 0.4989 0.7134; 0.4973 0.7506 0.7225; 0.3310 0.6637 0.9609; 0.5030 0.9180 0.9661; 0.6688 0.0008 0.2125; 0.8358 0.2452 0.2172; 0.6651 0.1663 0.4650; 0.8346 0.4129 0.4682; 0.6672 0.0018 0.7179; 0.8337 0.2467 0.7136; 0.6674 0.1679 0.9656; 0.8366 0.4121 0.9627; 0.6681 0.4756 0.2100; 0.8564 0.7634 0.2119; 0.6697 0.6631 0.4880; 0.8342 0.9195 0.4687; 0.6683 0.4941 0.7209; 0.8375 0.7535 0.7185; 0.6691 0.6653 0.9495; 0.8343 0.9200 0.9620"}}, "run_times": ["one route's r²SCAN+rVV10 relaxations and elastic bands in our DFT code, with starts and steps from PET-MAD (96 atoms): 698 s on 4 vCPUs (AMD EPYC).", "a search for paths with PET-MAD, and its r²SCAN+rVV10 saddles in our DFT code (96 atoms): 2,272 s on 8 vCPUs (AMD EPYC).", "a search for paths with PET-MAD, and its r²SCAN+rVV10 saddles in our DFT code (96 atoms): 4,345 s on 16 vCPUs (AMD EPYC).", "r²SCAN+rVV10 single points in our DFT code, with a search for lower electronic states and Bader charges (96 atoms): 262 s on 16 vCPUs (AMD EPYC).", "the phases, bands and saddle relaxed again in r²SCAN, in our DFT code, with steps from PET-MAD (96 atoms): 309 s on 8 vCPUs (AMD EPYC).", "r²SCAN single points in our DFT code, with a search for lower electronic states (96 atoms): 128 s on 16 vCPUs (AMD EPYC).", "the phases, bands and saddle relaxed again in PBEsol, in our DFT code, with steps from PET-MAD (96 atoms): 295 s on 8 vCPUs (AMD EPYC).", "PBEsol single points in our DFT code, with a search for lower electronic states (96 atoms): 80 s on 16 vCPUs (AMD EPYC).", "the phases, bands and saddle relaxed again in LDA, in our DFT code, with steps from PET-MAD (96 atoms): 317 s on 8 vCPUs (AMD EPYC).", "LDA single points in our DFT code, with a search for lower electronic states (96 atoms): 78 s on 16 vCPUs (AMD EPYC).", "HSE06 single points in our DFT code, with a search for lower electronic states (96 atoms): 30 s on one H200.", "r²SCAN+rVV10 single points in our DFT code, with a search for lower electronic states and Berry phases (96 atoms): 198 s on 8 vCPUs (AMD EPYC).", "r²SCAN single points in our DFT code, with a search for lower electronic states and Berry phases (96 atoms): 197 s on 16 vCPUs (AMD EPYC).", "PBEsol single points in our DFT code, with a search for lower electronic states and Berry phases (96 atoms): 140 s on 16 vCPUs (AMD EPYC).", "LDA single points in our DFT code, with a search for lower electronic states and Berry phases (96 atoms): 102 s on 16 vCPUs (AMD EPYC)."]}